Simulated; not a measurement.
{"formula": "Sr2Mg2As3", "space_group": "C2/m", "property": "band gap", "method": {"name": "HSE06, without phonons or spin–orbit coupling, but for the values that name the coupling", "program": "dft", "known_error": "In our tests on 150 semiconductors to which it gave 1 to 4 eV, HSE06 missed the measured gap by 0.3 eV on average, and was up to about 1 eV too narrow in ionic ones."}, "notes": ["HSE06's band edges were sought on its k-mesh, at points where the ground state's bands lie at or near their edges, and where its own levels pointed to a narrower gap. So a place that symmetry doesn't fix is usually taken from those bands, and is only rough.", "Coordinates of k are in the reciprocal axes of the conventional cell."], "structure": {"cell": {"a": 16.411, "b": 4.413, "c": 12.309, "beta": 126.12}, "sites": [["Sr", "4i", 0.1134, 0, 0.4629], ["Sr", "4i", 0.2304, 0, 0.8311], ["Mg", "4i", 0.0878, 0, 0.156], ["Mg", "4i", 0.4595, 0, 0.1829], ["As", "4i", 0.1172, 0, 0.9654], ["As", "4i", 0.3463, 0, 0.6953], ["As", "4i", 0.4256, 0, 0.3782]], "relaxed_in": "r²SCAN+rVV10", "starting_structure": "a calculated one, made by putting other elements into a structure from the Materials Project or the Crystallography Open Database and relaxing it with the learned potential PET-OMat"}, "values": {"band_gap_eV": 1.0, "gap_type": "indirect", "valence_top_at": "zone-boundary point k = (1, 0, 0)", "conduction_bottom_at": "zone-boundary point k = (1, 0, −0.5)", "least_direct_gap_eV": 1.1, "least_direct_gap_at": "near k = (0.53, 0, 0)", "band_gap_with_spin_orbit_eV": 1.0}, "ground_state": {"method": "r²SCAN+rVV10", "program": "dft", "energy_above_hull_meV_per_atom": 26, "band_gap_eV": 0.68, "magnetic_order": "none"}, "notes_on_the_results": {"notes": ["Spin–orbit coupling doesn't change the gap in r²SCAN on this structure, and so is taken not to change HSE06's."]}, "run_times": {"this_property": ["HSE06 single point with band energies (14 atoms, 54 k-points, bands at 5 k-points): 29 s on 32 vCPUs (AMD EPYC).", "r²SCAN single point (14 atoms, 30 k-points): 12 s on 4 vCPUs (AMD EPYC).", "r²SCAN single point (14 atoms, 120 k-points): 9 s on 16 vCPUs (AMD EPYC).", "r²SCAN single point with band energies, 2 runs (14 atoms, 81 k-points): 18 s (bands at 65 k-points) and 25 s (bands at 139 k-points) on 16 vCPUs (AMD EPYC).", "r²SCAN single point with band energies (14 atoms, 81 k-points, bands at 11 k-points): 21 s on 4 vCPUs (AMD EPYC).", "r²SCAN+SOC single point with band energies (14 atoms, 48 k-points, with a search for the band edges over many further k-points): 24 s on 16 vCPUs (AMD EPYC).", "Together these used 38 vCPU-minutes.", "Of these, the runs added for a study of the band edges with spin–orbit coupling (methods run: r²SCAN, r²SCAN+SOC) used 22 vCPU-minutes.", "A calculation may also rest on runs that weren't added for it."]}}